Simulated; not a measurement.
{"series": "A free film of polar orthorhombic (Pca2₁) ZrO2 with (101) faces, 8 layers of cations thick, in a 1×2 cell, at its crystal's own lattice, with n × (F⁻ added on the polarisation's positive face and O replaced by F on its negative one) in the cell", "what_changes": "the number n", "about": "These values are gathered from the members' own records, and the series may have further members that aren't given here. A pair of members is compared in the methods that have both. The methods disagree on it if two put it in opposite orders, each by more than any stated margin, and it's otherwise too close to tell if one is within that margin. Signs are counted likewise. A percentage is null where the mean size is within the margin. Agreement between methods doesn't show that they're right.", "quantities": [{"quantity": "the film's energy over the compound's usual crystal, against free HF and H2O at 0 K, in meV per cation", "methods_and_checks": ["Single points, in VASP unless another code is named, on r²SCAN+rVV10 structures that the learned potential PET-MAD searched, at 0 K with static nuclei. One-shot HSE06 is HSE06's energy and levels on r²SCAN+rVV10's orbitals, without self-consistency. It hasn't been checked against measurements. A search with twice the effort, from another seed, found a lower form, by over 0.02 J/m², in 3 of 34 films with an ending or moved ions that keep their phase. The largest gain was 0.09 J/m², or 8% of their mean surface energy. The records give the forms so found, but a film with no such start may have missed as much."], "members": [{"member": "n = 1", "note": "Its faces have over 11 μC/cm² of uncancelled charge. The bare film that its change counts from is only metastable, 0.24 J/m² over one that has left the phase, in r²SCAN+rVV10.", "r²SCAN+rVV10": 501.1, "r²SCAN": 445.9, "PBEsol": 421.0, "LDA": 468.8, "one-shot HSE06": 422.0}, {"member": "n = 3", "note": "Its faces have over 11 μC/cm² of uncancelled charge. The bare film that its change counts from is only metastable, 0.24 J/m² over one that has left the phase, in r²SCAN+rVV10.", "r²SCAN+rVV10": 318.4, "r²SCAN": 273.2, "PBEsol": 268.7, "LDA": 306.7, "one-shot HSE06": 274.7}], "agreement": {"margin": 3.0, "all methods": {"on_each_member's_sign": {"agree": 2, "disagree": 0}, "on_each_pair's_order": {"agree": 1, "disagree": 0}}, "r²SCAN against r²SCAN+rVV10": {"on_each_member's_sign": {"agree": 2, "disagree": 0}, "on_each_pair's_order": {"agree": 1, "disagree": 0}, "mean_difference": -50.2, "mean_absolute_difference_as_percent_of_the_mean_size": 12.3, "mean_absolute_difference_in_changes_between_members_as_percent_of_their_mean_size": 5.5}, "PBEsol against r²SCAN+rVV10": {"on_each_member's_sign": {"agree": 2, "disagree": 0}, "on_each_pair's_order": {"agree": 1, "disagree": 0}, "mean_difference": -64.9, "mean_absolute_difference_as_percent_of_the_mean_size": 15.8, "mean_absolute_difference_in_changes_between_members_as_percent_of_their_mean_size": 16.6}, "LDA against r²SCAN+rVV10": {"on_each_member's_sign": {"agree": 2, "disagree": 0}, "on_each_pair's_order": {"agree": 1, "disagree": 0}, "mean_difference": -22.0, "mean_absolute_difference_as_percent_of_the_mean_size": 5.4, "mean_absolute_difference_in_changes_between_members_as_percent_of_their_mean_size": 11.3}, "one-shot HSE06 against r²SCAN+rVV10": {"on_each_member's_sign": {"agree": 2, "disagree": 0}, "on_each_pair's_order": {"agree": 1, "disagree": 0}, "mean_difference": -61.4, "mean_absolute_difference_as_percent_of_the_mean_size": 15.0, "mean_absolute_difference_in_changes_between_members_as_percent_of_their_mean_size": 19.4}}}, {"quantity": "the film's gap, in eV", "methods_and_checks": ["Single points, in VASP unless another code is named, on r²SCAN+rVV10 structures that the learned potential PET-MAD searched, at 0 K with static nuclei. One-shot HSE06 is HSE06's energy and levels on r²SCAN+rVV10's orbitals, without self-consistency. The crystals' ionisation energies in HSE06, one-shot or self-consistent, against 9 from photoemission on oxides and GaN: 7% off on average (our mark is 10%), and 3 are too large in size; the changes between them are 71% off (mark 50%), and 24 of 27 go the right way. This missed our marks. A search with twice the effort, from another seed, found a lower form, by over 0.02 J/m², in 3 of 34 films with an ending or moved ions that keep their phase. The largest gain was 0.09 J/m², or 8% of their mean surface energy. The records give the forms so found, but a film with no such start may have missed as much. One-shot gaps are wider than self-consistent ones by 10% in TiO2, 32% in CeO2, and within 5% of them in our other compounds that had both."], "members": [{"member": "n = 1", "note": "Its faces have over 11 μC/cm² of uncancelled charge. The bare film that its change counts from is only metastable, 0.24 J/m² over one that has left the phase, in r²SCAN+rVV10.", "r²SCAN+rVV10": 3.71, "one-shot HSE06": 4.92}, {"member": "n = 3", "note": "Its faces have over 11 μC/cm² of uncancelled charge. The bare film that its change counts from is only metastable, 0.24 J/m² over one that has left the phase, in r²SCAN+rVV10.", "r²SCAN+rVV10": 3.82, "one-shot HSE06": 4.99}], "agreement": {"margin": 0.05, "one-shot HSE06 against r²SCAN+rVV10": {"on_each_member's_sign": {"agree": 2, "disagree": 0}, "on_each_pair's_order": {"agree": 1, "disagree": 0}, "mean_difference": 1.19, "mean_absolute_difference_as_percent_of_the_mean_size": 31.6, "mean_absolute_difference_in_changes_between_members_as_percent_of_their_mean_size": 36.4}}}, {"quantity": "the energy of the change from the bare film, against free HF and H2O at 0 K, in eV for each pair of charges", "methods_and_checks": ["Single points, in VASP unless another code is named, on r²SCAN+rVV10 structures that the learned potential PET-MAD searched, at 0 K with static nuclei. One-shot HSE06 is HSE06's energy and levels on r²SCAN+rVV10's orbitals, without self-consistency. It hasn't been checked against measurements. A search with twice the effort, from another seed, found a lower form, by over 0.02 J/m², in 3 of 34 films with an ending or moved ions that keep their phase. The largest gain was 0.09 J/m², or 8% of their mean surface energy. The records give the forms so found, but a film with no such start may have missed as much."], "members": [{"member": "n = 1", "note": "Its faces have over 11 μC/cm² of uncancelled charge. The bare film that its change counts from is only metastable, 0.24 J/m² over one that has left the phase, in r²SCAN+rVV10.", "r²SCAN+rVV10": -4.918, "r²SCAN": -4.93, "PBEsol": -4.714, "LDA": -5.008, "one-shot HSE06": -4.973}, {"member": "n = 3", "note": "Its faces have over 11 μC/cm² of uncancelled charge. The bare film that its change counts from is only metastable, 0.24 J/m² over one that has left the phase, in r²SCAN+rVV10.", "r²SCAN+rVV10": -3.587, "r²SCAN": -3.485, "PBEsol": -3.196, "LDA": -3.398, "one-shot HSE06": -3.229}], "agreement": {"margin": 0.03, "all methods": {"on_each_member's_sign": {"agree": 2, "disagree": 0}, "on_each_pair's_order": {"agree": 1, "disagree": 0}}, "r²SCAN against r²SCAN+rVV10": {"on_each_member's_sign": {"agree": 2, "disagree": 0}, "on_each_pair's_order": {"agree": 1, "disagree": 0}, "mean_difference": 0.045, "mean_absolute_difference_as_percent_of_the_mean_size": 1.3, "mean_absolute_difference_in_changes_between_members_as_percent_of_their_mean_size": 8.6}, "PBEsol against r²SCAN+rVV10": {"on_each_member's_sign": {"agree": 2, "disagree": 0}, "on_each_pair's_order": {"agree": 1, "disagree": 0}, "mean_difference": 0.297, "mean_absolute_difference_as_percent_of_the_mean_size": 7.0, "mean_absolute_difference_in_changes_between_members_as_percent_of_their_mean_size": 14.0}, "LDA against r²SCAN+rVV10": {"on_each_member's_sign": {"agree": 2, "disagree": 0}, "on_each_pair's_order": {"agree": 1, "disagree": 0}, "mean_difference": 0.0495, "mean_absolute_difference_as_percent_of_the_mean_size": 3.3, "mean_absolute_difference_in_changes_between_members_as_percent_of_their_mean_size": 21.0}, "one-shot HSE06 against r²SCAN+rVV10": {"on_each_member's_sign": {"agree": 2, "disagree": 0}, "on_each_pair's_order": {"agree": 1, "disagree": 0}, "mean_difference": 0.152, "mean_absolute_difference_as_percent_of_the_mean_size": 4.9, "mean_absolute_difference_in_changes_between_members_as_percent_of_their_mean_size": 31.0}}}, {"quantity": "the vacuum's level beside the polarisation's negative face, over that beside its positive one, in eV", "methods_and_checks": ["Single points, in VASP unless another code is named, on r²SCAN+rVV10 structures that the learned potential PET-MAD searched, at 0 K with static nuclei. One-shot HSE06 is HSE06's energy and levels on r²SCAN+rVV10's orbitals, without self-consistency. It hasn't been checked against measurements. A search with twice the effort, from another seed, found a lower form, by over 0.02 J/m², in 3 of 34 films with an ending or moved ions that keep their phase. The largest gain was 0.09 J/m², or 8% of their mean surface energy. The records give the forms so found, but a film with no such start may have missed as much."], "members": [{"member": "n = 1", "note": "Its faces have over 11 μC/cm² of uncancelled charge. The bare film that its change counts from is only metastable, 0.24 J/m² over one that has left the phase, in r²SCAN+rVV10.", "r²SCAN+rVV10": 0.12, "r²SCAN": 0.12, "PBEsol": 0.12, "LDA": 0.12}, {"member": "n = 3", "note": "Its faces have over 11 μC/cm² of uncancelled charge. The bare film that its change counts from is only metastable, 0.24 J/m² over one that has left the phase, in r²SCAN+rVV10.", "r²SCAN+rVV10": -0.14, "r²SCAN": -0.15, "PBEsol": -0.12, "LDA": -0.11}], "agreement": {"margin": 0.05, "all methods": {"on_each_member's_sign": {"agree": 2, "disagree": 0}, "on_each_pair's_order": {"agree": 1, "disagree": 0}}, "r²SCAN against r²SCAN+rVV10": {"on_each_member's_sign": {"agree": 2, "disagree": 0}, "on_each_pair's_order": {"agree": 1, "disagree": 0}, "mean_difference": -0.005, "mean_absolute_difference_as_percent_of_the_mean_size": 3.8, "mean_absolute_difference_in_changes_between_members_as_percent_of_their_mean_size": 3.8}, "PBEsol against r²SCAN+rVV10": {"on_each_member's_sign": {"agree": 2, "disagree": 0}, "on_each_pair's_order": {"agree": 1, "disagree": 0}, "mean_difference": 0.01, "mean_absolute_difference_as_percent_of_the_mean_size": 7.7, "mean_absolute_difference_in_changes_between_members_as_percent_of_their_mean_size": 7.7}, "LDA against r²SCAN+rVV10": {"on_each_member's_sign": {"agree": 2, "disagree": 0}, "on_each_pair's_order": {"agree": 1, "disagree": 0}, "mean_difference": 0.015, "mean_absolute_difference_as_percent_of_the_mean_size": 11.5, "mean_absolute_difference_in_changes_between_members_as_percent_of_their_mean_size": 11.5}}}, {"quantity": "the polar shift in the film's middle, as a percentage of the crystal's", "methods_and_checks": ["Single points, in VASP unless another code is named, on r²SCAN+rVV10 structures that the learned potential PET-MAD searched, at 0 K with static nuclei. One-shot HSE06 is HSE06's energy and levels on r²SCAN+rVV10's orbitals, without self-consistency. It hasn't been checked against measurements. A search with twice the effort, from another seed, found a lower form, by over 0.02 J/m², in 3 of 34 films with an ending or moved ions that keep their phase. The largest gain was 0.09 J/m², or 8% of their mean surface energy. The records give the forms so found, but a film with no such start may have missed as much."], "members": [{"member": "n = 1", "note": "Its faces have over 11 μC/cm² of uncancelled charge. The bare film that its change counts from is only metastable, 0.24 J/m² over one that has left the phase, in r²SCAN+rVV10.", "r²SCAN+rVV10": 69.0}, {"member": "n = 3", "note": "Its faces have over 11 μC/cm² of uncancelled charge. The bare film that its change counts from is only metastable, 0.24 J/m² over one that has left the phase, in r²SCAN+rVV10.", "r²SCAN+rVV10": 145.0}]}]}